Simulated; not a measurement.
{"formula": "SrMg2Pt2", "space_group": "I4/mmm", "property": "plasma frequency and Fermi velocity", "method": {"name": "r²SCAN", "program": "The DFT code and BoltzTraP2 26.3.1", "known_error": "In our tests on 28 metals, its plasma frequencies missed the measured ones by 13% in the median and were mostly too high, most of all in the magnets Fe and FeSn, at 1.7 and 2.6 times the measured."}, "notes": ["BoltzTraP2 interpolated the bands from 1183 irreducible k-points. The sums over the Fermi surface are at 300 K, without spin–orbit coupling. The plasma frequency is Drude's, unscreened. All electrons are taken to have one mean free path λ, which isn't calculated. Correlations that make electrons heavier are left out."], "structure": {"cell": {"a": 4.269, "c": 11.84}, "sites": [["Sr", "2a", 0, 0, 0], ["Mg", "4d", 0, 0.5, 0.25], ["Pt", "4e", 0, 0, 0.3881]], "relaxed_in": "r²SCAN", "starting_structure": "a calculated one from the Open Quantum Materials Database"}, "values": {"plasma_frequency_eV": 5.21, "rms_fermi_velocity_1e5_m_per_s": 8.16, "resistivity_times_mean_free_path_1e-16_ohm_m2": 15.5, "lowest_plasma_frequency_eV": 4.2, "highest_plasma_frequency_eV": 6.8, "resistivity_times_mean_free_path_along_best_axis_1e-16_ohm_m2": 9.49, "resistivity_times_mean_free_path_along_worst_axis_1e-16_ohm_m2": 22.6}, "ground_state": {"method": "r²SCAN", "program": "dft", "energy_above_hull_meV_per_atom": 0, "magnetic_order": "none"}, "notes_on_the_results": {"notes": ["The plasma frequency is 4.20 eV in the ab plane and 6.80 along c, with a root mean square of 5.21. On their own k-mesh, these sums have 0.34 states per eV and atom at the Fermi level.", "The resistivity times λ is 22.6 × 10⁻¹⁶ Ω m² in the ab plane and 9.49 along c, with a harmonic mean of 15.5."]}, "run_times": {"this_property": ["r²SCAN single point with band energies, 5 runs (5 atoms, 400 k-points): from 10 s (bands at 87 k-points) to 24 s (bands at 320 k-points) on 4 vCPUs (AMD EPYC), summing to 89 s.", "r²SCAN single point with band energies, 2 runs (5 atoms, 400 k-points): 15 s (bands at 1,183 k-points) and 22 s (bands at 444 k-points) on 16 vCPUs (AMD EPYC).", "BoltzTraP2, band interpolation and Boltzmann transport, 4 runs (5 atoms, 3 bands): from 11 s (87 irreducible k-points) to 18 s (1,183 irreducible k-points) on 4 vCPUs (AMD EPYC), summing to 51 s.", "Together these used 19 vCPU-minutes."]}}